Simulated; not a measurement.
{"step": "EtCpH* → (EtCp)* + H*", "abbreviations": {"EtCpH": "1-ethylcyclopentadiene, C7H10", "EtCp": "ethylcyclopentadienyl, C7H9"}, "face": "Mo(110)", "about": "Part of a network of reactions for the thermal atomic layer deposition of Mo on itself. The slab was cut from the crystal at rev-vdW-DF2's lattice (a = 3.149 Å), and is 6.7 Å thick, with its lowest 50% of atoms held. In rev-vdW-DF2's tests of this slab with Cl, CO and an adatom, a finer k-mesh than the energies' moved an energy of adsorption by up to 0.03 eV (1.5%), a wider cell (where the site was the same) by 0.02 eV (0.8%), and more held layers by 0.02 eV (0.9%), where the percentages are of those energies' mean size. ", "method": "Plane-wave PAW DFT in our DFT code. rev-vdW-DF2 made the structures and vibrations, from starts that learned potentials proposed, and r²SCAN+rVV10, optB88-vdW and RPBE are single points on those structures. optB88-vdW is close kin to rev-vdW-DF2, so their agreement shows little, and RPBE has no dispersion, so it binds large fragments too weakly. A star marks what is adsorbed. Each fragment is alone in its cell on a clean face, where a film that grows is crowded and rough. Energies are electronic, with no zero-point energy unless they say so. The slab is Mo64, with its lowest 32 atoms held, in a cell of 1.12 nm² by 25 Å, with a dipole correction. Its k-mesh is 2×2 shifted for structures and 3×3 for energies, which are extrapolated from a Gaussian smearing of 0.2 eV. Each energy had a search for lower electronic states. rev-vdW-DF2's also tested for a magnet, and the other methods have spin only where it found one. Wavenumbers are with the slab held still, so by the reduced mass the stretch of a bond to one of its atoms is too low, by up to about half where that atom is much the lighter. Reactants and products are each at their lowest found, and apart, from runs that aren't among those timed here. Free molecules and solids were relaxed in rev-vdW-DF2 too, in cells and meshes of their own, and each method has one cutoff for them and the slab. Atoms count as bonded within 1.22 times the sum of their covalent radii plus 0.1 Å, and hollows of different stacking aren't told apart.", "search": "The learned potential PET-MAD began 18 scans and 40 guesses with the bonds half made, and refined the lowest, which it also tried at 24 other places. Another learned potential climbed from 32 copies of the lowest tops. DFT tried 4 of the lowest paths, and a lower one may exist. Moves between sites and conformers are taken to be faster than the step. One calculator jumped between all these structures, which is the likely cause of any warning on its trajectory's energy.", "known_errors": ["Against 15 barriers of small molecules on Ru, Rh, Ir and NiAl, derived from measurements (three are those of functionals that match molecular beams, one of them RPBE), the mean absolute error was 0.41 eV (46% of the mean size) in rev-vdW-DF2, 0.50 (55%) in r²SCAN+rVV10, 0.35 (39%) in optB88-vdW and 0.16 (18%) in RPBE. On average rev-vdW-DF2 put the 7 from the gas 0.56 eV (77%) too low, the 5 splittings on the surface 0.29 eV (31%) too low and the 3 recombinations 0.28 eV (22%) too high. In rev-vdW-DF2, 29 differences between them of over 0.2 eV (0.87 on average) were 58% off, and 86% had the right sign. So rev-vdW-DF2 missed our pass mark (0.2 eV and 25%, with differences under 50% off and 85% right in sign). RPBE met it. Trends between faces are barely tested. No measured case had a halogen, a precursor or a large ligand, or was on Mo or a silicide.", "A random 162 steps were searched again on PET-MAD alone, about three times as hard and from another seed. In rev-vdW-DF2 its top was over 0.1 eV lower (about 14% of a typical barrier) in 24, and that much higher in 11. Only 10 of the lower ones were converged saddles that lead to the products, and those were at most 0.5 eV lower.", "As a test of the program alone, VASP made r²SCAN+rVV10 single points on the same structures for 1099 steps of smaller fragments without spin. Its barriers differed from our DFT code's by a mean 0.004 eV (0.6% of their mean size), and by at most 0.03."], "outcome": "The top is a saddle that was converged on DFT's forces, with a negative curvature along its mode. DFT relaxations from its two sides gave the structures before and after it. Those could stop at 0.05 eV/Å, so either may be a shelf and no true minimum.", "top_above_the_reactants_eV": {"rev-vdW-DF2": 0.25, "r²SCAN+rVV10": 0.27, "optB88-vdW": 0.3, "RPBE": 0.28, "range": "0.05 eV, 18% of their mean size (0.05 eV without RPBE)"}, "top_above_the_free_molecule_eV": {"rev-vdW-DF2": -2.35, "r²SCAN+rVV10": -2.62, "optB88-vdW": -2.17, "RPBE": -0.53, "range": "2.09 eV, 109% of their mean size (0.45 eV without RPBE)", "signs": "agree"}, "reaction_energy_eV": {"rev-vdW-DF2": -0.69, "r²SCAN+rVV10": -0.75, "optB88-vdW": -0.66, "RPBE": -0.82, "range": "0.16 eV, 22% of their mean size (0.09 eV without RPBE)", "signs": "agree"}, "rates": {"about": "By transition-state theory, at kT/h over the highest in free energy of the top and the two sides, with no tunnelling, diffusion or count of equivalent paths. Where two fragments meet, a constant is per site, and is to be multiplied by both coverages. The adsorbate's atoms vibrate harmonically on a rigid slab, with imaginary modes and those under 50 cm⁻¹ raised to that, which understates the entropy of what is loosely bound.", "°C": [200, 300, 400], "forward": {"rev-vdW-DF2_zero_point_change_to_the_top_eV": -0.13, "rev-vdW-DF2_prefactor_over_the_top_at_300_°C_per_s": "8.0e+12", "log10_rate_constant_per_s": {"rev-vdW-DF2": [11.5, 11.8, 12.0], "r²SCAN+rVV10": [11.3, 11.6, 11.9], "optB88-vdW": [11.0, 11.4, 11.6], "RPBE": [11.2, 11.6, 11.8], "range": [0.5, 0.4, 0.4], "range_without_RPBE": [0.5, 0.4, 0.4]}}, "backward": {"rev-vdW-DF2_zero_point_change_to_the_top_eV": -0.02, "rev-vdW-DF2_prefactor_over_the_top_at_300_°C_per_s": "2.0e+12", "log10_rate_constant_per_s": {"rev-vdW-DF2": [2.4, 4.2, 5.4], "r²SCAN+rVV10": [1.6, 3.5, 4.8], "optB88-vdW": [2.2, 4.0, 5.2], "RPBE": [0.8, 2.8, 4.2], "range": [1.6, 1.4, 1.2], "range_without_RPBE": [0.8, 0.7, 0.6]}}, "from_the_gas": {"about": "Of an ideal gas that is trapped at every collision, and then either leaves or takes this step, on 15 sites a nm².", "collisions_per_site_and_s_at_10_Pa": [8300.0, 7600.0, 7000.0], "log10_chance_per_collision": {"rev-vdW-DF2": [0.0, 0.0, 0.0], "r²SCAN+rVV10": [0.0, 0.0, 0.0], "optB88-vdW": [0.0, 0.0, 0.0], "RPBE": [0.0, -0.4, -0.9], "range": [0.0, 0.4, 0.9], "range_without_RPBE": [0.0, 0.0, 0.0]}}}, "in_rev-vdW-DF2": {"apart": {"EtCpH*": "C to 1 Mo (×3); C to 2 Mo (×2); H to 1 Mo", "(EtCp)*": "C to 1 Mo; C to 2 Mo (×4)", "H*": "H to 3 Mo"}, "along_the_path": {"before": {"eV_against_the_top_on_the_structures_mesh": -0.25, "parting_C15–H16_Å": 1.15, "bonded": "C to 1 Mo (×3); C to 2 Mo (×2); H to 1 Mo"}, "top": {"eV_against_the_top_on_the_structures_mesh": 0.0, "parting_C15–H16_Å": 1.49, "bonded": "C to 1 Mo (×2); C to 2 Mo (×3); H to 1 Mo"}, "after": {"eV_against_the_top_on_the_structures_mesh": -0.99, "parting_C15–H16_Å": 3.75, "bonded": "C to 1 Mo; C to 2 Mo (×4); H to 3 Mo"}}, "at_the_top": {"bonds_to_the_slab_Å": {"C8–Mo(s)": [2.27], "C9–Mo(s)": [2.36, 2.44], "C11–Mo(s)": [2.3, 2.51], "C13–Mo(s)": [2.33, 2.46], "C15–Mo(s)": [2.34], "H16–Mo(s)": [1.81]}, "own_bonds_Å": {"C1–C5": 1.52, "C5–C8": 1.52, "C8–C9": 1.49, "C9–C11": 1.49, "C11–C13": 1.51, "C8–C15": 1.5, "C13–C15": 1.49}, "bader_charge_e": -1.19, "bader_charges_e": {"C1": 0.01, "C5": 0.06, "C8": -0.19, "C9": -0.29, "C11": -0.28, "C13": -0.29, "C15": -0.13}, "work_function_eV": {"clean": 4.84, "with_it": 3.97}, "d_band_centre_of_the_bonded_atoms_when_clean_eV": -0.21, "largest_move_of_a_slab_atom_Å": 0.18, "wavenumbers_cm-1": "1012i 79 104 115 147 179 230 276 313 352 388 412 536 566 606 688 696 738 757 786 841 885 901 936 949 1009 1021 1030 1066 1090 1157 1195 1204 1234 1248 1292 1304 1340 1397 1417 1439 1718 2717 2860 2928 2950 2964 3010 3011 3023 3034", "structure_Å": "C1 0.00 0.00 3.21; H2 0.45 0.66 3.96; H3 0.15 0.54 2.24; H4 -1.08 -0.06 3.41; C5 0.67 -1.37 3.20; H6 0.61 -1.79 4.22; H7 1.75 -1.25 2.96; C8 0.05 -2.37 2.24; C9 0.73 -3.68 2.07; H10 1.66 -3.83 2.63; C11 -0.29 -4.76 2.02; H12 -0.17 -5.63 2.68; C13 -1.63 -4.07 2.03; H14 -2.45 -4.57 2.55; C15 -1.42 -2.63 2.37; H16 -2.15 -1.54 1.67; H17 -1.92 -2.29 3.29; Mo(s) 0.61 -2.48 0.04; Mo(s) 1.38 -5.05 0.16; Mo(s) -1.29 -5.11 -0.02; Mo(s) -2.20 -2.56 0.17"}}, "notes": ["No barrier was sought between the gas and its adsorbed state."], "run_times": ["a search for a fragment's poses with the learned potential PET-MAD (81 atoms): 485 s on 16 vCPUs (AMD EPYC).", "a search for a step's saddles with the learned potential PET-MAD (81 atoms): 537 s on 16 vCPUs (AMD EPYC).", "rev-vdW-DF2 search for a saddle and its ends in our DFT code, with the learned potential PET-MAD choosing the steps, 2 runs (81 atoms): 708 to 806 s each on 16 vCPUs (AMD EPYC).", "rev-vdW-DF2 relaxation of a slab in our DFT code (64 atoms): 29 s on 16 vCPUs (AMD EPYC).", "rev-vdW-DF2 single point on a slab in our DFT code, with a search for lower electronic states, 3 runs (64 to 81 atoms): 20 to 281 s each on 16 vCPUs (AMD EPYC).", "r²SCAN+rVV10 single point on a slab in our DFT code, with a search for lower electronic states, 2 runs (64 to 81 atoms): 166 to 178 s each on 16 vCPUs (AMD EPYC).", "optB88-vdW single point on a slab in our DFT code, with a search for lower electronic states, 2 runs (64 to 81 atoms): 41 to 88 s each on 16 vCPUs (AMD EPYC, Intel Xeon).", "RPBE single point on a slab in our DFT code, with a search for lower electronic states, 2 runs (64 to 81 atoms): 45 to 126 s each on 16 vCPUs (AMD EPYC, Intel Xeon).", "searches for saddles and their ends with a learned potential, and not DFT (81 atoms): 20 s on one shared H100.", "rev-vdW-DF2 force constants of an adsorbate by finite differences in our DFT code, 3 runs (81 atoms): 535 to 1,166 s each on 16 vCPUs (AMD EPYC, Intel Xeon)."]}